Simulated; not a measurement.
{"formula": "BaO", "space_group": "P6_3/mmc", "property": "point defect", "of": {"defect": "Cl on O's site"}, "method": {"name": "r²SCAN supercell at one k-point, searched from several starting structures in PBEsol, relaxed in VASP, given its energies by single points in our DFT code, corrected for its size, and set against HSE06's band edges", "program": "VASP 6.6.1 for the supercells' structures, with our DFT code for their energies, our DFT code for the band edges and the permittivity, and pydefect 0.10.1 for the correction", "known_error": "Twenty donors' levels were 0.15 eV from measured ones on average, but the seven deeper than 0.1 eV were 0.4 off and the worst 1.4; formation energies were 0.5 eV off for Schottky and Frenkel pairs, nearly all in halides, and a like calculation of neutral oxygen vacancies was 0.8 eV off. All those tests but the oxygen vacancies' had VASP's energies for the supercells, and not our DFT code's. The cells weren't relaxed again in our DFT code, which would usually change the energies only slightly."}, "notes": ["Charges from +1 to −1 were calculated, in a supercell of 48 atoms whose images lie 10.1 Å apart. There, at one mean-value k-point, away from Γ, VASP relaxed eight defect structures with PBEsol, and then, with r²SCAN, the best at each charge that the defect held. A relaxation stops, often at its first step in the second functional, once it is predicted to gain under 4 meV more in the first or 8 meV in the second, and that gain is counted. One that runs out of steps may have up to 50 meV left. The size correction (after Kumagai and Oba) uses a static permittivity of 16 to 38 by axis.", "The remaining notes are on the crystal's structure and ground state.", "A real form can lie above another if it is made at high pressure or temperature. DFT can also misrank two forms, as r²SCAN puts rutile above anatase, and hcp Co above bcc.", "The gap in r²SCAN is typically 20 to 30% too narrow, by our tests."], "caution": "Some of these results are doubtful; see the notes after them.", "structure": {"cell": {"a": 3.787, "c": 6.616}, "sites": [["Ba", "2c", "1/3", "2/3", 0.25], ["O", "2a", 0, 0, 0]], "relaxed_in": "r²SCAN", "starting_structure": "a calculated one from the Materials Project"}, "values": {"host_band_gap_eV": 3.81, "stable_charges": [1, 0], "further_charges_may_be_stable": true, "transition_levels": [{"charges": "+1/0", "above_valence_band_eV": 3.79, "below_conduction_band_eV": 0.02, "kind": "shallow donor"}], "formation_energy_with_fermi_level_at_valence_band_top_eV": {"+1": -2.11, "0": 1.68}, "formation_energy_with_fermi_level_in_mid_gap_eV": -0.2, "growth_for_these_energies": {"favours_the_defect": "most", "chemical_potentials_from_elements_at_0_K_eV": {"Cl": -4.55, "O": -5.4}, "in_equilibrium_with": ["solid Ba₂O from our own calculations", "solid Ba₂OCl₂ (structure by analogy)"]}}, "ground_state": {"method": "r²SCAN", "program": "our DFT code", "energy_above_hull_meV_per_atom": 15, "magnetic_order": "none"}, "notes_on_the_results": {"notes": ["Aligned by the mean electrostatic potential, HSE06's valence-band top lies 0.70 eV below r²SCAN's, and its conduction-band bottom 0.34 eV above r²SCAN's, whose gap is 2.77 eV with the supercell's settings. Unless it is said below, a deep level stays put while those edges move, so its depth changes by that edge's shift.", "The formation energies and levels are from single points in our DFT code with r²SCAN, at the same k-point, on the structures that VASP relaxed: the perfect cell's and the defect's at a charge of +1. The elements' energies are our DFT code's too, as the chemical potentials are. The structures, the spins, the orbitals that decide which states count and the band masses are VASP's. So are r²SCAN's own gap and band edges above.", "The level (+1/0) is shallow: no deeper state of its electron was found by a search that began in PBEsol, and a hydrogen-like model with a calculated band mass of 0.53 free-electron masses binds it by roughly 0.016 eV.", "At a charge of +1, it has 6 Ba at 2.98 Å and 2 O at 3.25 Å, where O had 6 Ba at 2.74 Å and 2 O at 3.31 Å.", "At a charge of −1 each of the search's usual starting structures that settled in PBEsol left the extra electrons in its conduction band, which lies too low, or just below it, in an orbital that reaches far from the defect. In the perfect supercell, the best of nine other k-points puts the lowest empty level 0.44 eV higher than the usual one does. So four distorted starting structures were relaxed again at that k-point, whose total energies can't be set against the usual one's. None gave a settled structure with those electrons localised below the usual k-point's conduction band. A DX centre isn't ruled out.", "Cl₂ and O₂ are taken as no richer than at 1000 K and 1 bar, and all else is at 0 K. With the Fermi level less than 2.11 eV above the valence-band top its energy is below zero, so it would form until it had pushed the Fermi level back.", "Only the nearest neighbours are listed, so longer bonds may be left out. HSE06 often makes so wide a gap too narrow, by a few tenths of an eV or, in the widest, by over 2 eV, so levels may lie further from one edge or both than is given, and one just inside the true gap may be missed. The edges' error also passes into the formation energies of charged states, and of those with a shallow or localised carrier.", "The remaining notes are on the crystal's structure and ground state.", "The crystal lies 15 meV per atom above another structure of this formula, a measured one (COD 9008599) in space group Fm-3m."]}, "run_times": {"this_property": ["Our DFT code, r²SCAN single point, 3 runs: from 4 s (4 atoms, 144 k-points) to 16 s (48 atoms, 1 k-point, charged cell) on 4 vCPUs (Intel Xeon), summing to 26 s.", "Our DFT code, HSE06 single point with band energies (4 atoms, 144 k-points, bands at 1 k-point): 7 s on 16 vCPUs (AMD EPYC).", "Our DFT code, r²SCAN single point with band energies (4 atoms, 320 k-points, bands at 4 k-points): 7 s on 4 vCPUs (Intel Xeon Platinum 8259CL).", "Our DFT code, r²SCAN DFPT Γ-point phonons, permittivity and Born charges with their ground state (4 atoms, 196 k-points, 196-point k-mesh for the density and further k-points of its own for the field's response): 15 s on 4 vCPUs (Intel Xeon 6975P-C).", "pydefect, finite-size charge corrections, 7 runs: 2 to 3 s each on 4 vCPUs (AMD EPYC), summing to 15 s.", "Its runs, timed or not, include those on the perfect crystal, and any on an element, but not those behind its hull of competing phases."]}}